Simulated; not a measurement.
{"formula": "Mn2Ti2O5Br2", "space_group": "I4/mmm", "property": "magnetic ground state among collinear orders", "method": {"name": "r²SCAN+U+rVV10 (U = 1.7 eV on Mn and 1.4 eV on Ti)", "program": "dft", "known_error": "On oxides and halides with a U in our tests, it told rightly whether a magnet has a net moment or is an antiferromagnet in 158 of 184, missed measured ordered moments by 0.3 μB on average, and gave an order to 10 of 11 that really have none. Its competing phases and elements may have used any of our builds. Put on one zero, their energies agreed within 0.13 meV per atom in nine of ten, but about one magnetic run in fifty ended in another state."}, "notes": ["The moments are spins alone, and a site's is that within a sphere whose radius is about 0.4 of its atom's shortest bond.", "A label such as O2 counts that element's sites, in the structure's order.", "In our tests on oxides of divalent Mn or Ni, the gap in r²SCAN with a U was mostly too narrow, by up to 1.8 eV."], "caution": "Some of these results are doubtful; see the notes after them.", "structure": {"cell": {"a": 3.679, "c": 25.834}, "sites": [["Mn", "4e", 0, 0, 0.3591], ["Ti", "4e", 0, 0, 0.0696], ["O", "2a", 0, 0, 0], ["O", "8g", 0, 0.5, 0.091], ["Br", "4e", 0, 0, 0.194]], "relaxed_in": "r²SCAN+U+rVV10 (U = 1.7 eV on Mn and 1.4 eV on Ti)", "starting_structure": "a calculated one from the Alexandria database"}, "values": {"magnetic_order": "antiferromagnetic", "kind_of_order_is_decided_in_this_method": true, "net_moment_μB_per_formula_unit": 0.0, "site_moments_μB": {"Mn": [4.31, -4.31], "O2": [0.05, -0.05, 0.0]}, "list_of_orders": [{"order": "the ground state's order (spins opposed in half of the Mn–Mn pairs at 3.68 Å, half at 6.21 Å and all at 7.29 Å)", "energy_meV_per_magnetic_atom": -12.6}, {"order": "spins opposed in half of the Mn–Mn pairs at 3.68 Å, half at 6.21 Å and none at 7.29 Å", "energy_meV_per_magnetic_atom": -12.6}, {"order": "spins opposed in all of the Mn–Mn pairs at 3.68 Å, half at 6.21 Å and all at 7.29 Å", "energy_meV_per_magnetic_atom": -1.7}, {"order": "spins opposed in all of the Mn–Mn pairs at 3.68 Å, half at 6.21 Å and none at 7.29 Å", "energy_meV_per_magnetic_atom": -1.6}, {"order": "parallel spins", "energy_meV_per_magnetic_atom": 0}]}, "ground_state": {"method": "r²SCAN+U+rVV10", "program": "dft", "energy_above_hull_meV_per_atom": 102}, "notes_on_the_results": {"notes": ["By their coarse meshes of k-points, the list's energies can be several meV off.", "Spins are opposed in half of the Mn–Mn pairs at 3.68 Å and in all at 5.20 Å. The spins form (101) layers 1.0 to 2.6 Å apart, two up and two down.", "This is the lowest state found from eight collinear starts. The list's distances and energies, per Mn, are from rougher runs with fewer k-points, on the structure relaxed from parallel spins. With the two compared states relaxed and with the full k-points, this state lies 12.7 meV per Mn below parallel spins. The list leaves out further states, from −0.5 up."]}}